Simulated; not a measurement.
{"formula": "Ba2MgIrO6", "space_group": "Fm-3m", "property": "altermagnetism and spin splitting", "method": {"name": "r²SCAN", "program": "dft", "known_error": "Its classing of a given order agreed with a second analysis for all 137 antiferromagnets in our tests, so it is as sure as the calculated order and structure."}, "notes": ["These values belong to the calculated collinear order, which may well not be the real one, and another order would have others.", "The values leave out spin–orbit coupling.", "The remaining notes are on the crystal's structure and ground state.", "The magnetic orders were compared without spin–orbit coupling, which is strong on Ir, and can change which is lowest.", "r²SCAN can choose the wrong magnetic order, or give one to a crystal that really has none."], "caution": "The crystal's structure or ground state is in some doubt; see the notes after the results.", "values": {"is_altermagnet": false, "largest_spin_moment_within_a_sphere_μB": 1.1}, "structure": {"cell": {"a": 8.08}, "sites": [["Ba", "8c", 0.25, 0.25, 0.25], ["Mg", "4a", 0, 0, 0], ["Ir", "4b", 0.5, 0.5, 0.5], ["O", "24e", 0.26, 0, 0]], "relaxed_in": "r²SCAN", "starting_structure": "a calculated one from the Alexandria database"}, "ground_state": {"method": "r²SCAN", "program": "dft", "energy_above_hull_meV_per_atom": 0, "magnetic_order": "antiferromagnetic"}, "notes_on_the_results": {"notes": ["In the calculated order, spins are opposed in 2/3 of the Ir–Ir pairs at 5.71 Å and in none at 8.08 Å. The real crystal's pattern can be another.", "It isn't an altermagnet, since a translation takes one spin's atoms to the other's, which makes the two spins' bands the same at every k-point. None of the orders that were searched is one.", "The remaining notes are on the crystal's structure and ground state.", "Without a U, the gap in r²SCAN of a compound with moments on an open d shell can be several times too narrow."]}}